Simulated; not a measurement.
{"formula": "Ca2Ni3AlAs4", "space_group": "P-4m2", "property": "electric field gradients and quadrupole couplings", "method": {"name": "r²SCAN", "program": "our DFT code", "known_error": "In our tests on 74 crystals, 83 quadrupole couplings of various elements lay typically 10% from the measured ones, and within 25% four times in five, though small ones can be far off."}, "notes": ["The gradients are for atoms at rest. Vzz is the tensor's principal value of largest size. A coupling is the size of eQVzz/h, for the isotope's tabulated quadrupole moment Q (Stone, IAEA, INDC(NDS)-0833, 2021). A site's number counts its element's sites in the structure's order."], "caution": "Some of these results are doubtful; see the notes after them.", "structure": {"cell": {"a": 4.085, "c": 10.108}, "sites": [["Ca", "2g", 0, 0.5, 0.2645], ["Ni", "1a", 0, 0, 0], ["Ni", "2g", 0, 0.5, 0.6192], ["Al", "1b", 0.5, 0.5, 0], ["As", "1c", 0.5, 0.5, 0.5], ["As", "1d", 0, 0, 0.5], ["As", "2g", 0, 0.5, 0.8532]], "relaxed_in": "r²SCAN", "starting_structure": "a calculated one from the Alexandria database"}, "values": {"sites": {"Ca": {"Vzz_1e21_V_per_m2": 0.88, "asymmetry": 0.24, "isotope": "43Ca", "quadrupole_coupling_size_MHz": 0.867, "highest_NQR_line_MHz": 0.185}, "Ni1": {"Vzz_1e21_V_per_m2": -0.6, "asymmetry": 0.0, "isotope": "61Ni", "quadrupole_coupling_size_MHz": 2.33, "highest_NQR_line_MHz": 1.17}, "Ni2": {"Vzz_1e21_V_per_m2": -2.39, "asymmetry": 0.16, "isotope": "61Ni", "quadrupole_coupling_size_MHz": 9.35, "highest_NQR_line_MHz": 4.7}, "Al": {"Vzz_1e21_V_per_m2": -0.42, "asymmetry": 0.0, "isotope": "27Al", "quadrupole_coupling_size_MHz": 1.5, "highest_NQR_line_MHz": 0.449}, "As1": {"Vzz_1e21_V_per_m2": -14.6, "asymmetry": 0.0, "Vzz_axis": "along c", "isotope": "75As", "quadrupole_coupling_size_MHz": 110, "highest_NQR_line_MHz": 55.0}, "As2": {"Vzz_1e21_V_per_m2": -15.3, "asymmetry": 0.0, "Vzz_axis": "along c", "isotope": "75As", "quadrupole_coupling_size_MHz": 115, "highest_NQR_line_MHz": 57.6}, "As3": {"Vzz_1e21_V_per_m2": 3.81, "asymmetry": 0.23, "Vzz_axis": "at right angles to c", "isotope": "75As", "quadrupole_coupling_size_MHz": 28.7, "highest_NQR_line_MHz": 14.4}}}, "ground_state": {"method": "r²SCAN", "program": "our DFT code", "energy_above_hull_meV_per_atom": 101, "magnetic_order": "none"}, "notes_on_the_results": {"notes": ["By Löwdin's projections, As1's p orbital along the axis of Vzz holds 1.41 electrons, and the two across it 1.13 each on average; As2's p orbital along the axis of Vzz holds 1.42 electrons, and the two across it 1.13 each on average; As3's p orbital along the axis of Vzz holds 1.24 electrons, and the two across it 1.37 each on average. These counts move charge from anions to cations, so they compare only between sites with like neighbours, and to about 0.03 electron. In our tests such counts followed large changes of a gradient, but not always those of about 10%.", "The gradient at Ni1 and Ni2 is less sure than the known error says. In our repeats of gradients over 0.3 × 10²¹ V/m² that passed our other checks, our DFT code's and VASP's sizes differed by over a quarter at 17 of 48 sites of Ni and 12 of 44 of Ir, against 4% of all others.", "At Ca, Ni1, Ni2 and Al, a coarser mesh of k-points may change the gradient by up to a quarter, or by 0.04 × 10²¹ V/m² where it is small."]}, "run_times": {"this_property": ["Our DFT code, r²SCAN single point with electric field gradients, 2 runs (10 atoms): 18 s (1,152 k-points) and 24 s (2,312 k-points) on 16 vCPUs (AMD EPYC).", "Our DFT code, r²SCAN single point (10 atoms, 576 k-points): 69 s on 4 vCPUs (Intel Xeon).", "Together these used 16 vCPU-minutes."]}}